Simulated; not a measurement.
{"formula": "La3NiAl", "space_group": "P4_2/mnm", "property": "electric field gradients and quadrupole couplings", "method": {"name": "r²SCAN", "program": "our DFT code", "known_error": "In our tests on 74 crystals, none a known magnet or with a U, 83 quadrupole couplings lay typically 10% from the measured ones, but small ones can be far off, and in four salts with nearly degenerate d orbitals Fe's Mössbauer splittings were mostly 1.6 to 3 times too large."}, "notes": ["The gradients are for atoms at rest. Vzz is the tensor's principal value of largest size. A coupling is the size of eQVzz/h, for the isotope's tabulated quadrupole moment Q (Stone, IAEA, INDC(NDS)-0833, 2021). A site's number counts its element's sites in the structure's order.", "The gradient at Ni is less sure than the known error says. In our repeats of gradients over 0.3 × 10²¹ V/m² that passed our other checks, our DFT code's and VASP's sizes differed by over a quarter at 17 of 48 sites of Ni and 12 of 44 of Ir, against 4% of all others.", "The gradients are those of the magnetic state, whose order, uneven filling of the orbitals or slight distortion can give a site a gradient or an asymmetry that the structure's symmetry forbids. Where it makes a site's atoms differ, the largest is given. An NQR line leaves out the hyperfine field of that order, which would split it."], "caution": "Some of these results are doubtful; see the notes after them.", "structure": {"cell": {"a": 10.87, "c": 4.604}, "sites": [["La", "4f", 0.108, 0.108, 0], ["La", "8i", 0.1829, 0.4829, 0], ["Ni", "4f", 0.4169, 0.4169, 0], ["Al", "4g", 0.1884, 0.8116, 0]], "relaxed_in": "r²SCAN", "starting_structure": "a calculated one from the Alexandria database"}, "values": {"sites": {"La1": {"Vzz_1e21_V_per_m2": -5.64, "asymmetry": 0.61, "isotope": "139La", "quadrupole_coupling_size_MHz": 28.1, "highest_NQR_line_MHz": 5.78}, "La2": {"Vzz_1e21_V_per_m2": 12.9, "asymmetry": 0.54, "isotope": "139La", "quadrupole_coupling_size_MHz": 64.1, "highest_NQR_line_MHz": 13.3}, "Ni": {"Vzz_1e21_V_per_m2": 9.58, "asymmetry": 0.2, "isotope": "61Ni", "quadrupole_coupling_size_MHz": 37.5, "highest_NQR_line_MHz": 18.9}, "Al": {"Vzz_1e21_V_per_m2": -0.77, "asymmetry": 0.12, "Vzz_axis": "at right angles to c", "isotope": "27Al", "quadrupole_coupling_size_MHz": 2.71, "highest_NQR_line_MHz": 0.812}}}, "ground_state": {"method": "r²SCAN", "program": "our DFT code", "energy_above_hull_meV_per_atom": 63, "magnetic_order": "ferromagnetic", "kind_of_order_is_decided_in_this_method": false}, "notes_on_the_results": {"notes": ["Among the atoms of Al, Vzz lies along 2 different directions.", "By Löwdin's projections, Al's p orbital along the axis of Vzz holds 0.79 electrons, and the two across it 0.77 each on average. These counts move charge from anions to cations, so they compare only between sites with like neighbours, and to about 0.03 electron. In our tests an imbalance of under 0.2 electron followed the gradient poorly.", "At La1, La2 and Ni, a coarser mesh of k-points may change the gradient by up to a quarter, or by 0.04 × 10²¹ V/m² where it is small.", "The remaining notes are on the crystal's structure and ground state.", "DFT often gives a metal weak moments that the real one lacks, so this one's may not be real."]}, "run_times": {"this_property": ["Our DFT code, r²SCAN single point with electric field gradients, 2 runs (20 atoms, spin-polarised): 2.1 min (192 k-points) and 2.7 min (350 k-points) on 16 vCPUs (Intel Xeon).", "Our DFT code, r²SCAN single point (20 atoms, 192 k-points, spin-polarised): 3.3 min on 16 vCPUs (Intel Xeon).", "Together these used 2.2 vCPU-hours."]}}